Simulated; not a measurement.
{"material": "amorphous SiO₂/largely crystalline HfO₂ with an oxide layer of 50% Ge and 50% Zr", "family": "dipole layers between amorphous silica and largely crystalline hafnia", "design": {"dopant": "Ge", "codopant": "Zr", "share": 50}, "added_cations_1e14_per_cm2": {"Ge": 3.63, "Zr": 3.63}, "method": "Learned potentials made this structure. NEP89 quenched the two films, and PET-MAD relaxed them, and then, with every mass set to 25 u, melted the middle of the stack at 5000 K, held it at 3200 K for 4.5 ps, cooled it to 1400 K in 9 ps and then to 100 K, and relaxed it. r²SCAN at 500 eV (PAW, Γ point, dipole correction) then relaxed it for up to 12 steps, towards 0.12 eV/Å. Atoms tagged 0 stayed where the potentials put them, and those tagged 2 moved as one body. The undoped stacks' and crystalline oxides' values were calculated beforehand in the DFT code, with the same PAW files. A threshold shift is the vacuum step of a blank, which is the same stack with a layer of HfO₂, less this stack's.", "check_against_measurements": "This method missed its check: for six elements, differences between mean shifts were 0.32 V off, where 0.25 was allowed and predicting no change gives 0.44. That supports a large change's direction, and not its size. The other quantities are unchecked. No measured shift was compared for Ge. No measured shift was compared for Zr.", "limits": "There is no silicon channel, gate metal or fixed charge, and the layer was put at the interface by hand. The potentials have no explicit long-range electrostatics. PET-MAD's energies favour large dipoles more than r²SCAN's do, so it probably exaggerates differences between layers. The slab's free faces can set its gap. The melt's height is fixed by an assumed volume for each oxide, which the added thickness mostly repeats.", "note": "This is one small glass. Its step scatters from glass to glass by 0.6 to 1.2 V, depending on the layer, so only the mean of many is a prediction. A state's shares are as the DFT code divides it among the atoms, and another division would give other shares.", "zero_of_the_shifts": "The blank only adds HfO₂ to HfO₂, which should shift nothing, yet its vacuum step lies 0.26 ± 0.05 V from that of the stack with no layer, for an unknown cause. So the zero of these shifts is unsure by about that much, and those from the blank were mostly more negative than the measured ones. This layer's mean shift is negative from the blank and positive from the stack with no layer, so the calculation doesn't show which way it moves a threshold.", "threshold_shift_of_all_cells_V": {"mean": -0.046, "standard_error": 0.062, "cells": 127, "mean_from_the_stack_with_no_layer": 0.218}, "r2SCAN": {"vacuum_step_hafnia_less_silica_eV": -1.356, "slab_gap_eV": 3.798, "highest_filled_state_shares": {"O": 0.94, "Si": 0.0, "Hf": 0.06, "Ge": 0.0, "Zr": 0.0}, "lowest_empty_state_shares": {"O": 0.54, "Si": 0.03, "Hf": 0.11, "Ge": 0.25, "Zr": 0.07}, "threshold_shift_V": -0.013, "largest_force_left_eV_per_angstrom": 0.106, "dopants": {"Ge": {"effective_coordination_number": 3.97, "oxygen_bond_angstrom": 1.762, "share_of_its_oxygens_on_Si": 0.29, "share_of_its_oxygens_on_Hf": 0.43}, "Zr": {"effective_coordination_number": 4.65, "oxygen_bond_angstrom": 2.028, "share_of_its_oxygens_on_Si": 0.31, "share_of_its_oxygens_on_Hf": 0.44}}, "Si_O_Si_bridges": 43, "oxygens_on_one_Si": 10, "O_O_bonds": 0}, "structure_from_the_learned_potentials": {"cell_angstrom": [10.5, 10.5, 29.0], "elements": "O O Si O O O O Si Si O O Si O O O Si O O Si Si Si O O Si O O O Si O O Si Si O O O O O Si Si O O O Si Si O O Si O O Si O O O O O O O O O Si O Si Si O O O O Si Si O O Si Hf O O O Hf Hf O O O Hf O Hf O Hf Hf O O Hf Hf O O O O Hf O O O O Hf Hf O Hf Hf O O O O O O O O O Hf Hf Hf Hf O O O O O Hf O O Hf O O O O Hf O O O Hf Hf O O O Hf O O O O O O O O O Ge Zr Ge O O O O O O Zr O Ge O Zr Zr Ge O O", "tags": "100010111010110001101101111100110011101101010001000101011110010100001000112212121111212222222122211212122112112211121222122111111112122211221221111111111111111111111111", "positions_angstrom": [[3.096, 5.152, 11.802], [0.514, 7.755, 7.968], [7.578, 5.099, 6.006], [5.448, 2.96, 7.36], [9.983, 0.002, 11.581], [6.96, 9.418, 5.789], [8.538, 5.642, 12.101], [8.162, 2.62, 11.202], [2.726, 0.467, 9.521], [1.35, 4.02, 5.422], [2.645, 9.357, 13.266], [0.034, 3.964, 6.406], [1.399, 1.242, 10.11], [4.294, 4.923, 14.273], [3.249, 5.728, 5.652], [6.077, 6.374, 8.26], [7.47, 6.648, 5.432], [0.7, 6.052, 11.855], [0.391, 1.337, 11.406], [3.808, 7.034, 6.416], [5.981, 4.529, 10.436], [7.43, 3.817, 10.37], [5.039, 7.69, 5.587], [8.816, 9.383, 11.386], [3.454, 5.624, 16.718], [8.19, 9.419, 9.874], [5.02, 8.829, 12.127], [4.142, 4.402, 12.771], [6.71, 7.757, 7.693], [0.316, 5.029, 7.598], [7.938, 0.362, 9.182], [3.444, 9.036, 11.878], [4.504, 6.445, 7.79], [2.979, 3.756, 7.493], [9.808, 2.561, 11.188], [3.369, 10.284, 10.845], [9.798, 6.191, 9.676], [4.164, 3.02, 8.317], [9.71, 6.408, 11.297], [1.266, 7.476, 14.636], [4.05, 3.232, 5.169], [1.906, 6.015, 9.505], [5.555, 2.891, 5.754], [2.137, 8.837, 14.723], [9.461, 0.794, 8.6], [3.743, 1.508, 8.726], [9.966, 0.881, 7.071], [7.582, 1.33, 10.41], [0.534, 10.145, 6.758], [2.902, 4.169, 5.902], [2.411, 9.718, 8.497], [6.109, 6.041, 9.833], [6.595, 4.036, 5.242], [5.616, 4.67, 12.043], [0.008, 2.388, 6.794], [7.599, 9.555, 12.436], [9.522, 7.979, 11.625], [2.01, 3.354, 14.826], [2.779, 7.71, 11.254], [0.559, 6.25, 8.609], [9.084, 4.483, 5.84], [6.251, 9.024, 13.16], [1.488, 8.949, 7.412], [4.748, 3.778, 9.661], [8.576, 0.774, 6.26], [6.12, 1.372, 5.579], [6.996, 5.216, 7.541], [7.029, 0.372, 6.515], [2.129, 6.237, 11.117], [2.605, 8.134, 6.526], [6.599, 0.377, 8.139], [6.583, 7.89, 6.069], [1.733, 1.922, 18.382], [3.026, 9.005, 20.253], [6.526, 5.557, 23.823], [1.607, 0.309, 22.017], [4.496, 3.632, 19.462], [2.718, 9.056, 22.299], [9.501, 3.566, 14.773], [9.384, 3.807, 21.818], [5.867, 10.188, 14.205], [1.675, 5.657, 18.318], [8.361, 2.074, 20.205], [9.732, 3.746, 19.721], [4.084, 2.059, 23.787], [1.704, 9.11, 18.703], [0.132, 0.305, 23.404], [4.137, 0.31, 21.823], [9.333, 2.058, 23.778], [2.721, 2.058, 22.307], [7.968, 5.556, 22.295], [9.331, 5.561, 23.774], [6.528, 9.052, 23.823], [3.453, 3.116, 17.724], [1.275, 2.057, 23.831], [5.383, 0.303, 23.408], [4.135, 3.806, 21.823], [8.384, 0.077, 17.955], [3.027, 2.089, 20.139], [6.854, 3.804, 22.016], [4.46, 7.252, 19.783], [5.381, 7.304, 23.401], [5.666, 7.267, 17.487], [5.382, 3.805, 23.408], [7.97, 2.056, 22.3], [0.241, 5.75, 19.798], [5.605, 5.601, 19.812], [1.604, 3.807, 22.017], [8.237, 5.598, 20.209], [8.149, 9.085, 20.087], [9.382, 7.305, 21.812], [6.854, 0.305, 22.013], [3.05, 5.587, 19.915], [3.127, 7.622, 18.19], [9.904, 0.092, 16.33], [0.129, 3.806, 23.406], [7.031, 9.085, 18.103], [2.718, 5.558, 22.301], [1.274, 5.559, 23.825], [9.386, 0.31, 21.816], [9.187, 8.775, 16.15], [4.132, 7.304, 21.817], [6.527, 2.053, 23.827], [4.403, 0.369, 19.742], [8.611, 4.136, 18.13], [0.459, 0.127, 18.148], [9.42, 0.388, 19.719], [5.527, 1.957, 19.571], [5.603, 10.153, 16.987], [0.563, 7.461, 17.913], [8.572, 0.969, 15.235], [0.129, 7.306, 23.398], [0.242, 9.014, 20.053], [1.601, 7.307, 22.006], [4.084, 9.054, 23.773], [7.968, 9.055, 22.293], [7.193, 5.464, 18.448], [3.002, 0.212, 18.296], [6.852, 7.306, 22.006], [1.276, 9.053, 23.823], [9.547, 7.371, 19.722], [9.333, 9.057, 23.768], [4.082, 5.559, 23.778], [5.732, 2.13, 15.561], [5.723, 4.221, 17.75], [1.278, 1.501, 12.785], [7.627, 2.621, 12.726], [6.699, 4.43, 15.113], [3.408, 0.937, 15.003], [6.481, 7.56, 13.812], [0.456, 3.595, 15.695], [10.245, 7.129, 15.856], [5.088, 0.481, 15.53], [8.804, 6.277, 14.924], [0.302, 1.912, 19.846], [3.814, 2.79, 12.806], [1.194, 9.861, 15.554], [1.07, 3.824, 18.643], [3.568, 8.459, 15.542], [7.735, 2.622, 14.682], [8.142, 7.285, 18.176], [2.598, 2.019, 13.82], [0.62, 5.192, 16.468], [4.69, 3.938, 16.055], [7.369, 5.817, 13.738], [4.085, 7.256, 16.692], [0.481, 2.119, 16.665], [5.536, 9.082, 19.52]]}, "structure_after_r2SCAN": {"cell_angstrom": [10.5, 10.5, 29.0], "elements": "O O Si O O O O Si Si O O Si O O O Si O O Si Si Si O O Si O O O Si O O Si Si O O O O O Si Si O O O Si Si O O Si O O Si O O O O O O O O O Si O Si Si O O O O Si Si O O Si Hf O O O Hf Hf O O O Hf O Hf O Hf Hf O O Hf Hf O O O O Hf O O O O Hf Hf O Hf Hf O O O O O O O O O Hf Hf Hf Hf O O O O O Hf O O Hf O O O O Hf O O O Hf Hf O O O Hf O O O O O O O O O Ge Zr Ge O O O O O O Zr O Ge O Zr Zr Ge O O", "tags": "100010111010110001101101111100110011101101010001000101011110010100001000112212121111212222222122211212122112112211121222122111111112122211221221111111111111111111111111", "positions_angstrom": [[3.19, 5.233, 11.711], [0.514, 7.755, 7.968], [7.578, 5.099, 6.006], [5.448, 2.96, 7.36], [9.956, 0.047, 11.579], [6.96, 9.418, 5.789], [8.491, 5.751, 11.978], [8.199, 2.645, 11.085], [2.749, 0.462, 9.496], [1.35, 4.02, 5.422], [2.719, 9.512, 13.123], [0.034, 3.964, 6.406], [1.419, 1.209, 10.09], [4.452, 4.973, 14.104], [3.249, 5.728, 5.652], [6.077, 6.374, 8.26], [7.47, 6.648, 5.432], [0.717, 5.97, 11.8], [0.392, 1.352, 11.356], [3.808, 7.034, 6.416], [6.051, 4.525, 10.347], [7.492, 3.813, 10.197], [5.039, 7.69, 5.587], [8.878, 9.352, 11.338], [3.64, 5.691, 16.476], [8.22, 9.398, 9.841], [5.046, 8.684, 12.0], [4.233, 4.43, 12.625], [6.71, 7.757, 7.693], [0.316, 5.029, 7.598], [7.943, 0.346, 9.171], [3.493, 9.042, 11.767], [4.504, 6.445, 7.79], [2.979, 3.756, 7.493], [9.84, 2.584, 11.077], [3.491, 10.298, 10.76], [9.792, 6.185, 9.64], [4.164, 3.02, 8.317], [9.75, 6.426, 11.247], [1.376, 7.508, 14.316], [4.05, 3.232, 5.169], [1.92, 6.021, 9.466], [5.555, 2.891, 5.754], [2.275, 8.829, 14.524], [9.461, 0.794, 8.6], [3.743, 1.508, 8.726], [9.966, 0.881, 7.071], [7.591, 1.307, 10.405], [0.534, 10.145, 6.758], [2.902, 4.169, 5.902], [2.411, 9.718, 8.497], [6.139, 6.063, 9.824], [6.595, 4.036, 5.242], [5.718, 4.667, 11.944], [0.008, 2.388, 6.794], [7.652, 9.362, 12.38], [9.727, 8.018, 11.531], [2.106, 3.532, 14.528], [2.697, 7.764, 11.202], [0.559, 6.25, 8.609], [9.084, 4.483, 5.84], [6.234, 8.998, 13.061], [1.488, 8.949, 7.412], [4.774, 3.792, 9.633], [8.576, 0.774, 6.26], [6.12, 1.372, 5.579], [6.996, 5.216, 7.541], [7.029, 0.372, 6.515], [2.137, 6.253, 11.071], [2.605, 8.134, 6.526], [6.599, 0.377, 8.139], [6.583, 7.89, 6.069], [1.921, 2.059, 18.037], [3.231, 9.162, 19.849], [6.744, 5.69, 23.432], [1.825, 0.442, 21.626], [4.698, 3.735, 19.183], [2.936, 9.189, 21.908], [9.609, 3.74, 14.484], [9.601, 3.94, 21.428], [5.82, 10.319, 13.88], [1.871, 5.788, 17.965], [8.564, 2.221, 19.816], [9.929, 3.895, 19.336], [4.301, 2.192, 23.396], [1.907, 9.26, 18.28], [0.349, 0.439, 23.013], [4.355, 0.443, 21.432], [9.55, 2.192, 23.387], [2.938, 2.192, 21.917], [8.185, 5.689, 21.904], [9.548, 5.695, 23.383], [6.745, 9.185, 23.432], [3.645, 3.203, 17.411], [1.492, 2.19, 23.44], [5.6, 0.436, 23.017], [4.352, 3.939, 21.433], [8.563, 0.28, 17.597], [3.217, 2.208, 19.773], [7.071, 3.938, 21.625], [4.687, 7.38, 19.406], [5.599, 7.437, 23.01], [5.895, 7.318, 17.135], [5.599, 3.938, 23.018], [8.187, 2.189, 21.91], [0.464, 5.866, 19.464], [5.837, 5.759, 19.493], [1.822, 3.94, 21.627], [8.462, 5.696, 19.816], [8.374, 9.214, 19.667], [9.599, 7.439, 21.421], [7.072, 0.438, 21.623], [3.26, 5.71, 19.555], [3.338, 7.757, 17.814], [10.035, 0.215, 16.043], [0.347, 3.94, 23.016], [7.308, 9.186, 17.715], [2.936, 5.692, 21.91], [1.491, 5.692, 23.434], [9.603, 0.444, 21.425], [9.207, 8.929, 15.899], [4.35, 7.437, 21.426], [6.744, 2.186, 23.436], [4.617, 0.45, 19.338], [8.816, 4.252, 17.724], [0.636, 0.299, 17.833], [9.636, 0.549, 19.357], [5.72, 2.058, 19.259], [5.763, 10.237, 16.695], [0.74, 7.582, 17.582], [8.783, 1.057, 14.846], [0.347, 7.439, 23.008], [0.471, 9.139, 19.666], [1.818, 7.44, 21.616], [4.302, 9.188, 23.383], [8.185, 9.189, 21.902], [7.391, 5.572, 18.08], [3.202, 0.36, 17.899], [7.07, 7.439, 21.615], [1.493, 9.187, 23.432], [9.791, 7.494, 19.342], [9.551, 9.19, 23.378], [4.3, 5.692, 23.388], [5.886, 2.196, 15.319], [5.914, 4.272, 17.526], [1.274, 1.538, 12.733], [7.648, 2.746, 12.592], [6.858, 4.545, 15.031], [3.478, 1.106, 14.88], [6.391, 7.627, 13.907], [0.564, 3.766, 15.397], [10.342, 7.298, 15.577], [5.172, 0.583, 15.284], [8.883, 6.446, 14.682], [0.511, 2.077, 19.516], [3.877, 2.827, 12.603], [1.371, 9.73, 15.539], [1.253, 3.959, 18.232], [3.759, 8.455, 15.192], [7.885, 2.734, 14.516], [8.381, 7.371, 17.801], [2.658, 2.11, 13.644], [0.738, 5.365, 16.15], [4.853, 3.98, 15.862], [7.362, 5.924, 13.63], [4.311, 7.302, 16.361], [0.618, 2.24, 16.309], [5.771, 9.179, 19.133]]}, "run_times": ["melt and quench of 2 cells with the learned potential PET-MAD, 64 runs (168 atoms): 2,109 to 6,136 s each on 4 vCPUs (AMD EPYC, Intel Xeon).", "r²SCAN relaxation, 128 runs (168 atoms): 109 to 1,569 s each on 16 vCPUs (AMD EPYC, Intel Xeon).", "HSE06 single point, 4 runs (168 atoms): 424 to 1,477 s each on 16 vCPUs (AMD EPYC, Intel Xeon)."]}